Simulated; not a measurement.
{"formula": "W2MnFe3", "space_group": "P6_3/mmc", "property": "Bader charges", "method": {"name": "r²SCAN, with Bader's analysis of the density", "program": "our DFT code", "known_error": "In our tests on over 100 crystals, our DFT code's and VASP's mean charges of an element differed by 0.01 e in the median, and by about 0.3 e at most, in perchlorates, where our DFT code's match a calculation with all the electrons."}, "notes": ["A Bader charge is not an oxidation state: in a salt it's usually smaller, and in an alloy it also counts how the atoms share the space.", "Our own script averages the atoms' charges, and gives any maximum of the density on a bond between two like atoms of a non-metal or metalloid to those atoms.", "Electrons between the atoms, as in an electride, count as an atom's unless the density has a maximum there.", "The values leave out spin–orbit coupling.", "The remaining notes are on the crystal's structure and ground state.", "r²SCAN puts the magnetic metals Cr, Fe and Co too low in energy beside many of their compounds, so one that has been made can seem unstable, most of all where that element is among its competing phases.", "r²SCAN can give a metal moments that are too large, or that the real one lacks, and can choose the wrong order."], "structure": {"cell": {"a": 4.704, "c": 7.862}, "sites": [["W", "4f", "1/3", "2/3", 0.0684], ["Mn", "2a", 0, 0, 0], ["Fe", "6h", 0.8274, 0.6548, 0.25]], "relaxed_in": "r²SCAN", "starting_structure": "a calculated one from the Open Quantum Materials Database"}, "values": {"mean_charges_e": {"W": 0.26, "Mn": 0.23, "Fe": -0.25}, "mean_basin_volumes_Å3": {"W": 15.8, "Mn": 10.5, "Fe": 11.1}}, "ground_state": {"method": "r²SCAN", "program": "our DFT code", "energy_above_hull_meV_per_atom": 137, "magnetic_order": "ferrimagnetic"}, "run_times": {"this_property": ["Our DFT code, r²SCAN single point with Bader charges (12 atoms, 847 k-points, spin-polarised): 39 s on 16 vCPUs (AMD EPYC)."]}}